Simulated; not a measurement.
{"formula": "BaAu", "space_group": "Fm-3m", "property": "optical response and colour of a metal", "method": {"name": "r²SCAN", "program": "dft", "known_error": "In our tests on 21 metals, its reflectance near 633 nm missed the measured one by 4 percentage points in the median, but by 19 to 28 in copper, TiN and AuAl₂, and in an earlier test by 38 in VN."}, "notes": ["The spectrum is that of independent particles, without local fields or spin–orbit coupling. The free electrons' damping isn't calculated, but taken as 0.1 eV. The transitions between bands are smeared by 0.1 eV, and their lifetimes, which would smooth peaks and dips, are left out.", "A reflectance is a flat surface's at normal incidence, and the colour is that of its mirror reflection in daylight. They and ε are means over polarisations. The film is free-standing and has that mean ε, and the sunlight is AM1.5G. The sphere is far smaller than the wavelength, and a value for a range is a mean over photon energy. The dip is the lowest clear local minimum from 390 to 750 nm, and its place is only rough.", "r²SCAN puts the filled d bands of Au too high, so any transitions from them begin too low, in a true metal by some tenths of an eV.", "The lowest plasmon is taken as the first energy at which ε₁ rises through zero with an ε₂ under 2, or under 5 if that zero is sharp. The strongest peak of energy loss can lie far higher."], "values": {"unscreened_plasma_energy_of_free_electrons_eV": 4.28, "lowest_plasmon_eV": 2.82, "interband_onset_eV": 0.63, "width_of_clear_window_above_plasmon_eV": 0.78, "reflectance_percent": {"450 nm": 82, "550 nm": 97, "633 nm": 78, "650 nm": 75}, "permittivity_at_633_nm": {"ε1": -14, "ε2": 7.7}, "dip_in_reflectance": {"wavelength_nm": 420, "reflectance_percent": 0}, "interband_ε2": {"0.5 eV": 0.07, "0.75 eV": 4.4, "1 eV": 14, "1.25 eV": 26, "1.5 eV": 21, "2 eV": 5.6, "3 eV": 0.09, "5 eV": 6.6}, "plasmonic_quality_−ε1/ε2_at_633_nm": 1.8, "colour_CIELAB": {"L*": 97, "a*": -18, "b*": 20, "C*": 27}, "sunlight_absorbed_by_an_opaque_piece_percent": 33, "daylight_through_a_10_nm_film_percent": 75, "absorption_of_a_small_sphere_in_water_um2_per_um3": {"400 to 700 nm": 52, "700 to 1350 nm": 6.2}, "mean_interband_ε2_from_800_to_2500_nm": 14}, "structure": {"cell": {"a": 6.653}, "sites": [["Ba", "4a", 0, 0, 0], ["Au", "4b", 0.5, 0.5, 0.5]], "relaxed_in": "r²SCAN", "starting_structure": "a calculated one from the Open Quantum Materials Database"}, "ground_state": {"method": "r²SCAN", "program": "dft", "energy_above_hull_meV_per_atom": 31, "magnetic_order": "none"}, "notes_on_the_results": {"notes": ["The mean ε₁ first rises through zero at 0.88 eV, but with an ε₂ of 13 that is too damped to count as a plasmon. The lowest zero that is sharp, or has little loss, is the plasmon at 2.82 eV.", "Up to 8 eV, the mean ε₂ of the transitions between bands has local peaks of 32 at 1.4 eV, 8.2 at 4.8 eV, 6.8 at 5.5 eV and 2.2 at 7.4 eV. It first reaches 1 at 0.63 eV. It stays under 1 from the plasmon up to 3.60 eV, which is a clear window of 0.78 eV.", "Between 0.5 and 5 eV, a small sphere of it in water absorbs with its most prominent peak at 2.43 eV, where its cross-section for each volume is 1887 μm² per μm³ and ε is −3.5 + 0.13i. The sphere's plasmon needs ε₁ near −3.5 and a small ε₂.", "The remaining notes are on the crystal's structure and ground state.", "The crystal lies 31 meV per atom above another structure of this formula, a measured one (COD 1510584) in space group Pnma."]}, "run_times": {"this_property": ["r²SCAN single point with independent-particle optics (2 atoms, 9×9×9 k-mesh, 41 bands, k·p interpolation between the k-points): 14 s on 4 vCPUs (Intel Xeon)."]}}